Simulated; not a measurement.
{"formula": "V8Al3", "space_group": "C2/m", "property": "magnetic ground state among collinear orders", "method": {"name": "r²SCAN", "program": "dft", "known_error": "On metals of V to Ni other than oxides and halides in our tests, it told rightly whether a magnet has a net moment or is an antiferromagnet in 82 of 96, made strong magnets' net moments 14% too large on average, and gave moments to 13 of 22 that have no magnetic order. Its competing phases and elements may have used any of our builds. Put on one zero, their energies agreed within 0.13 meV per atom in nine of ten, but about one magnetic run in fifty ended in another state."}, "notes": ["The moments are spins alone, and a site's is that within a sphere whose radius is about 0.4 of its atom's shortest bond.", "A label such as V3 counts that element's sites, in the structure's order.", "Plain r²SCAN's moments in the antiferromagnetic metals that we tested were about right where the measured ones are large, but 1 to 2 μB too high where those are about 2 μB or less. Plain r²SCAN also gives moments, small or large, to many metals that have no magnetic order."], "caution": "Some of these results are doubtful; see the notes after them.", "structure": {"cell": {"a": 27.333, "b": 4.317, "c": 2.573, "beta": 93.36}, "sites": [["V", "4i", 0.0915, 0, 0.5477], ["V", "4i", 0.1842, 0, 0.4681], ["V", "4i", 0.2701, 0, 0.1857], ["V", "4i", 0.4548, 0, 0.4305], ["Al", "2a", 0, 0, 0], ["Al", "4i", 0.3644, 0, 0.9329]], "relaxed_in": "r²SCAN", "starting_structure": "a calculated one from the Alexandria database"}, "values": {"magnetic_order": "antiferromagnetic", "kind_of_order_is_decided_in_this_method": true, "net_moment_μB_per_formula_unit": 0.0, "site_moments_μB": {"V3": [0.22, -0.22], "V4": [0.4, -0.4], "V1": [0.61, -0.61], "V2": [0.82, -0.82]}, "list_of_orders": [{"order": "spins opposed in all of the V3–V3 pairs at 2.57 Å and all of the V1–V1 pairs at 4.98 Å (0.2 to 0.6 μB on only half of the V)", "energy_meV_per_magnetic_atom": -3.7}, {"order": "spins opposed in all of the V3–V3 pairs at 2.57 Å and none of the V1–V1 pairs at 4.98 Å (0.2 to 0.6 μB on only half of the V)", "energy_meV_per_magnetic_atom": -3.3}, {"order": "parallel spins (0.2 μB on only 1/4 of the V)", "energy_meV_per_magnetic_atom": 0}]}, "ground_state": {"method": "r²SCAN", "program": "dft", "energy_above_hull_meV_per_atom": 105}, "notes_on_the_results": {"notes": ["By their coarse meshes of k-points, the list's energies can be several meV off.", "The crystal's relaxation began in space group Immm with 11 atoms in the primitive cell, and didn't keep that symmetry.", "Spins are opposed in all of the V1–V2 pairs at 2.55 Å and in all of the V1–V1 pairs at 2.57 Å.", "This is the lowest state found from 26 collinear starts. The list's distances and energies, per magnetic atom, are from rougher runs with fewer k-points, on one structure from earlier in the search, far from the final one. The order that ends lowest has all of V4–V4 at 2.47 Å, all of V3–V3 at 2.57 Å and all of V1–V1 at 4.98 Å opposed. With the two compared states relaxed and with the full k-points, this state lies 8.8 meV per magnetic atom below the state without moments. The list leaves out further states, from +0.2 up. The atoms that count as magnetic here are half of the V.", "The state without moments gains 107 meV per magnetic atom by a distortion that changes the crystal's symmetry, to which an opposed order led, and the comparison allows for that."]}}